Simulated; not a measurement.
{"formula": "Mg3ZnO4", "space_group": "Cm", "property": "barrier to an ion's migration", "of": {"ion": "Mg", "charge": 2, "mechanism": "vacancy", "path": "the easiest that leads in all three directions"}, "method": {"name": "r²SCAN in a supercell, on paths from nudged elastic bands in the learned potential PET-MAD", "program": "The DFT code, with UPET 0.3.1 and ASE 3.30 for the paths", "known_error": "For doubly charged ions in crystals without moments we have compared only four barriers with measurements, which plain r²SCAN missed by 0.1 to 0.3 eV, three of them too low."}, "notes": ["The barrier is the least energy, above the lowest form of one isolated vacancy, at which the hops that were found join into one network in three directions. The energy to make the vacancy, its binding to other defects, and zero-point motion are left out.", "The supercell has 64 atoms and repeats every 8.7 Å, with the crystal's lattice held. The vacancy is made by removing Mg²⁺, against a uniform background charge, so no polaron goes with it.", "The potential's own values and the size corrections come from structures that the learned potential PET-MAD relaxed and DFT didn't. The potential was trained on r²SCAN, and has no notion of charge.", "Each energy has its own size correction, for the strain between the defect and its periodic copies, which the potential finds in a cell of 320 atoms. By a sum over point charges, the charge's interaction with its copies makes the barrier too high by about 0.5 eV divided by the static permittivity, which wasn't calculated.", "An element's sites are numbered in the order in which the structure lists them.", "Fixed settings of the search for hops, unless a run says otherwise: BFGS relaxes the defect's forms to 0.015 eV/Å or for 150 steps, whichever comes first. A band starts with 5 to 9 images between its ends, and has springs of 1 eV/Å² and the improved tangent. FIRE moves it to 0.3 eV/Å or for 25 steps, and then, with its top image climbing and looser limits for the others, to 0.04 eV/Å or for 80 steps. A band that passes a resting place is split there. A top image that hasn't settled is then moved on its own, by BFGS. A hop is given up if its ends relax to other places, if over 0.12 eV/Å is left on its top image, or if an atom jumps over 2.2 Å between images. In a larger cell BFGS relaxes each form and saddle to 0.01 eV/Å or for 110 steps, with a saddle kept from moving along its band. Any band still running 120 minutes into the search is stopped, and so is any relaxation at 180 minutes.", "Fixed settings of DFT's correction of a hop: it takes up to 10 quasi-Newton steps, which start from the potential's force constants and move no atom over 0.2 Å. They end once the next is predicted to change the energy by under 0.02 eV, or 0.06 after the last that is allowed, and that change is added. A saddle whose first forces reach 0.15 eV/Å (rms) is also tested by a step off it, if any step is left.", "The remaining notes are on the crystal's structure and ground state.", "The gap in r²SCAN is typically 20 to 30% too narrow, by our tests."], "caution": "Some of these results are doubtful; see the notes after them.", "structure": {"cell": {"a": 11.656, "b": 3.274, "c": 5.655, "beta": 119}, "sites": [["Mg", "2a", 0, 0, 0], ["Mg", "2a", 0.2488, 0, 0.915], ["Mg", "2a", 0.498, 0, 0.5028], ["Zn", "2a", 0.7461, 0, 0.4172], ["O", "2a", 0.0554, 0, 0.723], ["O", "2a", 0.3032, 0, 0.3046], ["O", "2a", 0.5503, 0, 0.2197], ["O", "2a", 0.8053, 0, 0.8086]], "relaxed_in": "r²SCAN", "starting_structure": "an ordered model of a disordered alloy, made by putting other elements into a structure from the Materials Project or the Crystallography Open Database and relaxing it with the learned potential PET-OMat"}, "values": {"barrier_in_all_three_directions_eV": 1.35, "hops_calculated_in_DFT": [{"between": "Mg1 and Mg2", "length_Å": 3.16, "direction": "in the ac plane", "saddle_above_the_lowest_form_eV": 1.26}, {"between": "Mg3 and Mg1", "length_Å": 3.24, "direction": "along ⟨011⟩", "saddle_above_the_lowest_form_eV": 1.27}, {"between": "Mg3 and Mg2", "length_Å": 3.18, "direction": "in the ac plane", "saddle_above_the_lowest_form_eV": 1.34}, {"between": "Mg1 and Mg2", "length_Å": 3.18, "saddle_above_the_lowest_form_eV": 1.35}], "energy_above_the_lowest_form_eV": {"Mg1": 0.0, "Mg3": 0.0, "Mg2": 0.13}, "neighbours_of_the_moving_ion": {"at_the_limiting_saddle": "3 O at 1.89 to 2.18 Å, 1 more O at 2.53 Å and 2 Mg at 2.69 to 3.07 Å", "nearest_other_atom_there": "Zn at 2.91 Å", "nearest_O_there_had_they_not_moved": "1.42 to 2.42 Å", "nearest_O_when_it_is_on_its_lattice_site": "4 at 1.97 Å"}, "size_correction_in_the_barrier_eV": 0.07, "by_the_learned_potential_alone": {"barrier_in_all_three_directions_eV": 1.32, "energies_along_the_limiting_hop_without_size_correction_eV": [0.0, 0.37, 0.73, 1.25, 0.87, 0.21, 0.04], "limiting_hop_bows_by_Å": 0.5}}, "ground_state": {"method": "r²SCAN", "program": "dft", "energy_above_hull_meV_per_atom": 82, "magnetic_order": "none"}, "notes_on_the_results": {"notes": ["As the potential relaxes it, without DFT, the vacancy is lowest at Mg3. It is 0.01 eV higher at Mg1 and 0.09 eV higher at Mg2.", "On the potential's vacancy and saddle, r²SCAN found forces of 0.20 eV/Å (rms). Relaxing them in r²SCAN moved atoms by up to 0.13 Å. That took 2 steps for the vacancy and 1 step for the saddle.", "The easiest path, which crosses the crystal along b, takes 1.23 eV, by a calculation that rests partly on structures which only the potential relaxed.", "In the supercell the potential has 1.22 eV for the saddle that limits its own easiest path, and on the same structures, with no atom moved, a second potential, PET-OMat, has 1.05 eV.", "The search follows a limited number of forms and hops, and can miss a lower path. Of 13 candidate hops, 9 were followed to a saddle.", "The remaining notes are on the crystal's structure and ground state.", "Another structure of this formula, one from the Materials Project in space group Pm-3m, lies 60 meV per atom below the crystal."]}, "run_times": {"this_property": ["The learned potential PET-MAD, relaxations and nudged elastic bands for a vacancy's hops (63 atoms, at least 9 paths, minima and saddles relaxed again with 319 atoms): 7.5 min on 16 vCPUs (AMD EPYC).", "The learned potential PET-MAD, finite-difference Hessian to precondition DFT's steps, 7 runs (63 atoms): 37 to 51 s each on 4 vCPUs (AMD EPYC), summing to 5.4 min.", "r²SCAN single point, 19 runs (63 atoms, 1 k-point, charged cell): 13 to 16 s each on 4 vCPUs (AMD EPYC), summing to 4.7 min.", "Together these used 2.7 vCPU-hours."]}}